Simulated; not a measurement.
{"formula": "Zr4Ir2N", "space_group": "Fd-3m", "property": "orbital make-up of the electronic states", "method": {"name": "r²SCAN, with Löwdin's projections of the states", "program": "our DFT code", "known_error": "In our tests on 61 crystals, our DFT code and VASP agreed within 0.05 eV on a centre and 1 point on a share nine times in ten, but another choice of orbitals often changes a share by 10 to 60% of itself, and typically moves a centre by 0.1 eV, or by 0.3 for an early metal's d and 0.7 for a metal's p."}, "notes": ["Our DFT code projects the states on free atoms' orbitals, made orthogonal by Löwdin's method, and our own script averages over energy, so counts and shares are approximate.", "A shell's centre is the mean energy of the middle 80% of its filled states, over all its element's atoms, and its marks are the means around their 10% and 90% points. Its count includes its share of the bonds, so a formally empty shell has one too.", "What a shell has below the lowest energy that is counted, as in the 2s bands of N, O and F, is left out, so its count can be short.", "Energies are from the Fermi level, and states are counted down to −12 eV. A shell may have gaps between its marks, so its centre is a mean and needn't be a level. Weight in a distant band can pull a mark far out, and the centre too.", "Densities of states are of both spins, and are converged to about 5%, except beside narrow peaks and in dips. Those at the Fermi level are averaged over about 0.1 eV, so beside a steep edge they take in its tail.", "The rest of the states lies in shells that aren't named, such as most elements' outer s, or in no orbital, as between the atoms. Most metals' empty p shells aren't projected on, so their neighbours' counts and shares take in part of that weight.", "These states are calculated without spin–orbit coupling, which would split Ir 5d."], "values": {"filled_shells": {"Zr 4d": {"electrons_per_atom": 2.9, "centre_eV": -2.76, "lower_mark_eV": -5.1, "upper_mark_eV": -0.4}, "Ir 5d": {"electrons_per_atom": 7.9, "centre_eV": -3.11, "lower_mark_eV": -4.4, "upper_mark_eV": -1.6}, "N 2p": {"electrons_per_atom": 4.1, "centre_eV": -4.68, "lower_mark_eV": -5.9, "upper_mark_eV": -2.9}}, "states_at_the_fermi_level_per_eV_per_atom": 0.74, "mean_states_per_eV_per_atom_in_ranges_from_the_fermi_level": {"−1.5 to 0 eV": 0.55, "−0.3 to 0 eV": 0.73, "0 to 0.3 eV": 0.83, "0 to 1.5 eV": 0.75}, "shares_at_the_fermi_level_percent": {"Zr 4d": 61, "Ir 5d": 21, "N 2p": 1, "the rest": 17}, "states_at_the_fermi_level_per_eV_per_atom_of_its_element": {"Zr 4d": 0.78, "Ir 5d": 0.55, "N 2p": 0.065}}, "structure": {"origin_choice": 2, "cell": {"a": 12.423}, "sites": [["Zr", "16c", 0, 0, 0], ["Zr", "48f", 0.4414, 0.125, 0.125], ["Ir", "32e", 0.2159, 0.2159, 0.2159], ["N", "16d", 0.5, 0.5, 0.5]], "relaxed_in": "r²SCAN", "starting_structure": "a calculated one from the Materials Project"}, "ground_state": {"method": "r²SCAN", "program": "our DFT code", "energy_above_hull_meV_per_atom": 0, "magnetic_order": "none"}, "notes_on_the_results": {"notes": ["Within 1.5 eV of the Fermi level the density of states, per eV and atom and averaged over about 0.1 eV, is highest (1.22) at +1.00 eV. It stays above half of that from +0.63 to +1.38 eV. Within 1.5 eV of the Fermi level it is lowest (0.16) at +0.45 eV."]}, "run_times": {"this_property": ["Our DFT code, r²SCAN single point with density of states (28 atoms, 5×5×5 k-mesh, 9×9×9 k-mesh for the density of states): 89 s on 16 vCPUs (Intel Xeon)."]}}